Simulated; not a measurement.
{"film": "Rh", "face": "Rh(111)", "precursor": "Rh(C2H4)2(acac)", "co_reactants": ["H2"], "abbreviations": {"Hacac": "acetylacetone (enol), C5H8O2", "acac": "acetylacetonate, C5H7O2"}, "about": "A calculated cycle of thermal atomic layer deposition (ALD), in growth on one face of the film itself, so it says nothing of nucleation on another material. Its values are calculated, and use a measurement only where they say so. The precursor and the process may never have been tried, and volatility wasn't calculated. * marks an adsorbed species, (g) a gas and (s) a solid. Formulas show which atoms are joined, and no multiple bonds.", "caveat": "In rev-vdW-DF2's tests of this slab with Cl, CO and an adatom, a finer k-mesh than the energies' moved an energy of adsorption by up to 0.01 eV (0.6%), a wider cell (where the site was the same) by 0.04 eV (2.1%), and more held layers by 0.06 eV (3.0%), where the percentages are of those energies' mean size. The clean slab has no moment in rev-vdW-DF2, but r²SCAN+rVV10 has a magnetic state that is 3 meV an atom lower, which isn't used.", "series": ["Thermal ALD on Rh(111) with H2, in which the metal's precursor changes", "Thermal ALD on Rh(111) from Rh(C2H4)2(acac), in which the co-reactant changes", "Thermal ALD from Rh(C2H4)2(acac) and H2, in which the film or its face changes"], "conditions": "Rh(C2H4)2(acac) at 10 Pa for 2 s, then H2 at 100 Pa for 10 s, each followed by 5 s in vacuum.", "method": {"slab": "The slab was cut from the crystal at rev-vdW-DF2's lattice (a = 3.811 Å), and is 6.6 Å thick, with its lowest 50% of atoms held.", "dft": "Plane-wave PAW DFT in our DFT code. Each adsorbed fragment and each step was calculated alone on a slab about 11 to 14 Å wide. Learned potentials proposed poses and paths, and rev-vdW-DF2 gave the structures and the adsorbates' harmonic vibrations. r²SCAN+rVV10, optB88-vdW and RPBE are single points on those. optB88-vdW is close kin to rev-vdW-DF2, so their agreement shows little. RPBE has no dispersion, and can leave a molecule unbound on those structures, which acts as a false barrier to its landing, so its kinetics means little for bulky precursors.", "network": "The steps were listed by rule: the loss of each ligand, the scissions of small fragments, chosen transfers of H and of ligands, and the ways to volatile products. A step outside that list may be faster. A metal complex or silane that any of our cycles doses is taken only in the pose in which it lands, even where a step makes it on the face. Some have a form that is lower by 0.2 to about 2 eV, so such a step can be far too slow. A larger ligand breaks down only by the one or two routes that a rough search with the learned potential PET-MAD found easiest, and takes H in one order. That choice matters: for one Ru precursor, adding other cycles' carbon fragments cut the growth 7 to 600 times, and the precursor's own deposition thousands of times.", "rates": "Harmonic transition-state theory, on the adsorbates' own modes less a saddle's lowest, with those under 50 cm⁻¹ raised to that, and ideal gases with their full entropy. There's no tunnelling, and equivalent paths count once. Diffusion and a molecule's landing in its adsorbed state are assumed to have no barrier. An atom joins or leaves a solid, with no barrier, as a bare adatom. On a flat face a lone one usually lies well above the solid, so the last ligand may leave more easily at a real step or island. A metal atom can also do so with one of the face's O, as at a kink, and in a further run with one halogen. Either can give etching, which may or may not be real. Where DFT's layers of a compound film's own elements, or of Al or Zn, gather into islands, atoms also pass straight between those and the solids, which can speed etching as well as growth, though a step's values are a lone adatom's. Other atoms first have to leave theirs.", "simulation": "Our own mean-field rate equations, with 15 sites a nm² and nothing fitted to measurements, ran from the clean face for up to 100 cycles. Residues can go on building up for thousands, so even a growth that isn't marked as still changing may later fall, or stop. By-products never return, one with a metal, Si or B but no C or H leaves no faster than its vapour pressure in that functional allows (where it isn't also a reactant, and the calculated solids and 100 Pa of O2 can make it up; RPBE's is often many powers of ten above the others', and can give false etching), and the face keeps its structure. In a cycle, residues stay on top and block the face, and a solid that their chemical potentials favour is only noted. The precursor was also run by itself, on the steps that all its cycles on this face share, and once more with its metal's carbides, nitrides, oxides and phosphides free to grow and one atomic layer of the film within reach. Any carbon of its own can also become graphite, with no barrier, in a third such run, and in no other. In those three its own O, and its N except on a nitride, are crowded as its other fragments are. No other solid has a surface of its own, so the model can miss the growth of an oxide that ends a real window. The cycles ended sooner only where they repeated exactly, or were very slow to integrate. Any others are marked as still changing if their deposit varied by over 5% plus 0.005 atoms a nm² in the last 30, unless they swing. A swing's mean can depend on the time steps. Bare foreign adatoms that are under 1e-20 a site name no solid, unless the face also holds islands of them, or bare carbon chains.", "crowding": "A fragment's binding weakens as in DFT's layers of it, or of one with the same two or more atoms other than H, and steeply beyond the densest, which a small cell can make too sharp for a large ligand. Any other, and NH3, is raised by the layer's spreading pressure times its van der Waals footprint, and if it's volatile by at most its binding. Any attraction in DFT's layers is left out, unless single atoms gather into islands. A gas with a calculated vapour pressure counts as volatile above 1e-4 Pa, a sharp switch that can itself start or stop the growth. Only this cycle's own layers lend their curves, so another cycle on this face may crowd the same fragment differently. A molecule that may lie on top of the layer takes almost no room, so one that evaporates slowly can pile up past a layer. A metal complex's saddle is raised as its reactants are, and any other by the mean of its two sides. There are no hydrogen bonds between unlike species, so NH3 and H2O are hindered too much. In 5678 of our rev-vdW-DF2 calculations of a fragment or a saddle in a layer of another, made after this rule was chosen, the mean rise was 0.52 eV, and 0.80 eV by this rule, whose mean error was 0.50 eV (77% of the rises' mean size). 40% of those layers were of O, CO, Cl or F, and 75% on pure metals. A full layer can jam, since a step's products need their whole size in it, which can give a false lack of growth. Growth can be very sensitive to those sizes: making one residue 7% smaller cut one cycle's a hundredfold, and giving fragments that differ only in H their own sizes, in place of one, moved some onsets by over 200 K, in several functionals alike. The model also assumes that H crowds only H, that bare metal atoms crowd only each other, that a co-reactant's own O, N, halogen, Si, B, Al or Zn species crowd only each other (but for O beside a halide or oxide precursor), and that all the rest crowd each other. In DFT's layers those groups do crowd each other. The assumption stands in for a real layer's defects and for reactions on top of it, so the groups' amounts can add up to more than a real face holds. One further run has a single group. Where a layer was calculated in two cells, and its lone fragment binds more strongly in the wider one than in the narrower, that gain is left out, as is any smaller repulsion."}, "checks_against_measurements": ["This model missed our pass mark against published processes (70% of each outcome right, and temperatures within 50 K, better than guessing their median and 75% in order). So did an earlier version, whose cases guided its changes. It ran at its own doses, on flat faces, and is fitted to no case, but wasn't built blind to any. Growth counted, self-limited or not, at any temperature that the paper tried, unless one foreign solid stayed favoured. The figures are rev-vdW-DF2's. Its new cases are too few for a pass. Of 6 processes that grew the metal, it grew it in 3, but all of those are just old cases with one more dose. In 6 that grew an oxide or a nitride, it grew no metal, but nothing else either. For 7 precursors, its temperatures of decomposition were a mean 219 K from the published ones (42% of the absolute temperature; +162 K with its sign), or 120 K (23%; +40 K) if their carbon can become graphite, against 85 K for guessing their median. Many of the published ones are only upper bounds, and one is disputed. On the old cases, which are no test of the changes, it grew the metal in 19 of the 24 that did (RPBE in 4, and rev-vdW-DF2 in 2 if every adsorbate crowds every other), and wrongly in 3 of the 11 that didn't. It was off by 78 K (16%; +58 K) in 18 lowest reported temperatures of growth, against 47 K for guessing, and by 267 K (50%; +255 K) in 8 of decomposition, or 126 K (24%; +37 K) with graphite, against 86 K. Temperatures outside 50 to 650 °C count as those ends, and without graphite 9 of the 15 precursors didn't decompose below 650 °C. Most of the processes that grew the metal burn the ligands of Ru, Rh or Ir, and none confirms the model's growth from a chloride, or of a silicide or an aluminide.", "Against the tabulated enthalpies of 26 whole reactions of 12 precursors (halides, carbonyls and RuO₄), for each molecule of precursor, the mean absolute error was 1.57 eV (47% of the mean size) in rev-vdW-DF2, 1.59 (47%) in r²SCAN+rVV10, 1.94 (57%) in optB88-vdW and 1.76 (52%) in RPBE. Every one was too far uphill in every method, so the methods' spread doesn't show this error. VASP repeated three of them in all but RPBE, and was a further 0.05 to 0.36 eV uphill (2% to 13% of the error). In rev-vdW-DF2, 93 differences between them of over 0.3 eV (5.1 on average) were 15% off, and 95% had the right sign. So rev-vdW-DF2 missed our pass mark (0.5 eV and 15%). For 3 that burn two precursors' ligands, the mean absolute error was 5.53 eV (8.9% of the mean size) in rev-vdW-DF2, 4.46 (7.1%) in r²SCAN+rVV10, 5.67 (9.1%) in optB88-vdW and 4.88 (7.8%) in RPBE. So rev-vdW-DF2 missed our pass mark (the same).", "Against 15 barriers of small molecules on Ru, Rh, Ir and NiAl, derived from measurements (three are those of functionals that match molecular beams, one of them RPBE), the mean absolute error was 0.41 eV (46% of the mean size) in rev-vdW-DF2, 0.50 (55%) in r²SCAN+rVV10, 0.35 (39%) in optB88-vdW and 0.16 (18%) in RPBE. On average rev-vdW-DF2 put the 7 from the gas 0.56 eV (77%) too low, the 5 splittings on the surface 0.29 eV (31%) too low and the 3 recombinations 0.28 eV (22%) too high. In rev-vdW-DF2, 29 differences between them of over 0.2 eV (0.87 on average) were 58% off, and 86% had the right sign. So rev-vdW-DF2 missed our pass mark (0.2 eV and 25%, with differences under 50% off and 85% right in sign). RPBE met it. Trends between faces are barely tested. No measured case had a halogen, a precursor or a large ligand, or was on Mo or a silicide.", "Against 9 binding energies of H, O and small molecules on Ru, Rh and Ir, derived from measurements, the mean absolute error was 0.33 eV (29% of the mean size) in rev-vdW-DF2, 0.49 (43%) in r²SCAN+rVV10, 0.33 (29%) in optB88-vdW and 0.29 (25%) in RPBE. In rev-vdW-DF2, all of them were too strong. RPBE's error is mostly that of NH₃ and two alkanes, which it binds too weakly or not at all. In rev-vdW-DF2, 7 differences between them of over 0.2 eV (0.61 on average) were 25% off, and 100% had the right sign. So rev-vdW-DF2 missed our pass mark (0.2 eV and 25%, with differences under 50% off and 85% right in sign). Trends between faces are barely tested. No measured case had a halogen, a precursor or a large ligand, or was on Mo or a compound."], "this_network": {"fragments": 53, "steps": {"with a saddle": 78, "with an estimated top": 1}, "layers": 12}, "how_steps_are_given": "Each functional's list is the reaction energy and the barrier (electronic, in eV), and log10 of the rate constant per second at 200, 300 and 400 °C. All are for the bare face, and count from reactants that lie apart, so crowding changes them. A rate is the constant times each reactant's coverage, and a landing's is for one site at its dose's pressure. The bonds and the prefactor are rev-vdW-DF2's, and the prefactor goes with the electronic barrier at 300 °C. The lists of fastest steps rank only scissions, chosen transfers and desorption, and not additions or most other reverse steps, which may be faster.", "cycle": {"simulation": "rev-vdW-DF2's at 300 °C", "outcome": "self-limited growth", "its last cycle's balance for each Rh atom, to two figures, without traces but with side reactions, which an endless supply of gas can make huge": "Rh(C2H4)2(acac)(g) + 4.2 H2(g) → Rh(s) + 1.1 C2H4(g) + 2 CO(g) + 4.7 CH4(g)", "route": "One closed route along that cycle's net flows, for one unit of Rh. Others run beside it, so its net reaction needn't be the balance.", "net": {"reaction": "Rh(C2H4)2(acac)(g) + 5/2 H2(g) → Rh(s) + 2 C2H4(g) + 2 CO(g) + 3 CH4(g)", "electronic energy, and free energy at 200, 300 and 400 °C with each gas at 1 bar, in eV": {"rev-vdW-DF2": [0.12, -2.62, -3.2, -3.75], "r²SCAN+rVV10": [0.23, -2.51, -3.09, -3.64], "optB88-vdW": [0.05, -2.69, -3.26, -3.82], "RPBE": [-0.98, -3.73, -4.3, -4.86]}, "agreement": "The functionals agree on the sign at 300 °C, where they differ by up to 1.21 eV, or 35% of its mean size.", "by_other_methods": {"about": "Enthalpy at 298 K, partly from measurement. The gases and the solid's free atoms are in each method, in Gaussians, with rev-vdW-DF2's vibrations. The atoms condense by their elements' measured enthalpies of sublimation (CRC Handbook, 2000), and a compound forms from its elements in rev-vdW-DF2. It has no spin–orbit coupling, whose lowering of a heavy atom would put deposition further downhill. No rate or simulation uses it. Against the tabulated enthalpies of 12 reductions of gaseous halides and oxides by H₂, the mean absolute error was 0.46 eV (20% of the mean size) in ωB97M-V, 0.55 (23%) in ωB97M(2) and 0.35 (15%) in CCSD(T). So ωB97M-V missed our pass mark (0.5 eV and 15%). On the 26 reactions by which the slabs' methods were checked, the mean absolute error was 0.72 eV (21% of the mean size) in ωB97M-V, 0.85 (25%) in ωB97M(2) and 0.32 (9.4%) in CCSD(T). On the 3 that burn ligands, the mean absolute error was 1.68 eV (2.7% of the mean size) in ωB97M-V, 1.68 (2.7%) in ωB97M(2) and 0.32 (2.1%) in CCSD(T) (on the 1 that gave a value). No scored case had Rh or Ir.", "enthalpy_at_25_°C_eV": {"CCSD(T)": -1.0, "ωB97M-V": -1.26, "ωB97M(2)": -0.8}}}, "doses": [{"dose": "Rh(C2H4)2(acac)", "sum": "Rh(C2H4)2(acac)(g) → Rh(s) + 2 C2H4(g) + 2 CO(g) + 2 H2(g) + 3 CH*", "steps": [{"step": "Rh(C2H4)2(acac)(g) → Rh(C2H4)2(acac)*", "rev-vdW-DF2": [-2.46, 0.0, 3.7, 3.7, 3.6], "r²SCAN+rVV10": [-3.12, 0.0, 3.7, 3.7, 3.6], "optB88-vdW": [-2.48, 0.0, 3.7, 3.7, 3.6], "RPBE": [0.47, 0.47, -8.3, -7.4, -6.8]}, {"step": "Rh(C2H4)2(acac)* → Rh(CH3C(O)CHC(CH2)O)(C2H4)2* + H*", "rev-vdW-DF2": [-0.34, 0.45, 9.5, 10.1, 10.5], "r²SCAN+rVV10": [-0.42, 0.39, 10.1, 10.6, 10.9], "optB88-vdW": [-0.22, 0.54, 8.4, 9.2, 9.8], "RPBE": [-0.2, 0.55, 8.3, 9.1, 9.7], "bonds_at_the_saddle": "C–H 1.40 Å", "log10_prefactor": 14.0}, {"step": "Rh(CH3C(O)CHC(CH2)O)(C2H4)2* → Rh(C2H4)2* + CH3C(O)CHC(CH2)O*", "rev-vdW-DF2": [0.05, 0.43, 9.0, 9.8, 10.4], "r²SCAN+rVV10": [0.03, 0.37, 9.6, 10.3, 10.8], "optB88-vdW": [0.04, 0.36, 9.7, 10.4, 10.9], "RPBE": [-0.23, 0.31, 10.2, 10.8, 11.2], "bonds_at_the_saddle": "Rh–O 2.47 Å", "log10_prefactor": 13.6}, {"step": "CH3C(O)CHC(CH2)O* → CH2C(O)CHC(CH2)O* + H*", "rev-vdW-DF2": [-0.4, 0.26, 10.7, 10.9, 11.1], "r²SCAN+rVV10": [-0.52, 0.2, 11.3, 11.4, 11.6], "optB88-vdW": [-0.29, 0.39, 9.3, 9.8, 10.2], "RPBE": [-0.12, 0.52, 7.9, 8.7, 9.2], "bonds_at_the_saddle": "C–H 1.44 Å", "log10_prefactor": 13.2}, {"step": "CH2C(O)CHC(CH2)O* → CH2C(O)CHC(CH)O* + H*", "rev-vdW-DF2": [0.54, 1.13, 3.2, 5.1, 6.4], "r²SCAN+rVV10": [0.63, 1.24, 2.0, 4.1, 5.5], "optB88-vdW": [0.62, 1.2, 2.4, 4.4, 5.8], "RPBE": [0.38, 0.99, 4.7, 6.3, 7.4], "bonds_at_the_saddle": "C–H 1.58 Å", "log10_prefactor": 15.0}, {"step": "CH2C(O)CHC(CH)O* → CH2C(O)CHCO* + CH*", "rev-vdW-DF2": [-0.68, 0.52, 7.8, 8.7, 9.4], "r²SCAN+rVV10": [-0.86, 0.52, 7.8, 8.7, 9.4], "optB88-vdW": [-0.59, 0.6, 7.0, 8.1, 8.8], "RPBE": [-0.45, 0.65, 6.4, 7.6, 8.4], "bonds_at_the_saddle": "C–C 1.82 Å", "log10_prefactor": 13.3}, {"step": "Rh(C2H4)2* → Rh(C2H4)* + C2H4*", "rev-vdW-DF2": [-0.11, 0.09, 11.3, 11.4, 11.5], "r²SCAN+rVV10": [-0.08, 0.11, 11.2, 11.4, 11.5], "optB88-vdW": [-0.11, 0.11, 11.2, 11.3, 11.4], "RPBE": [-0.23, 0.16, 10.7, 10.9, 11.1], "bonds_at_the_saddle": "Rh–C 2.60 Å", "log10_prefactor": 12.3}, {"step": "CH2C(O)CHCO* → CH2C(CH)O* + CO*", "rev-vdW-DF2": [-0.26, 0.82, 5.4, 6.9, 7.9], "r²SCAN+rVV10": [-0.28, 0.91, 4.4, 6.1, 7.3], "optB88-vdW": [-0.23, 0.81, 5.5, 7.0, 8.0], "RPBE": [-0.44, 0.6, 7.7, 8.8, 9.6], "bonds_at_the_saddle": "C–C 1.83 Å", "log10_prefactor": 14.1}, {"step": "CH2C(CH)O* → CH2C(C)O* + H*", "rev-vdW-DF2": [-0.1, 0.45, 10.3, 10.9, 11.4], "r²SCAN+rVV10": [-0.17, 0.56, 9.1, 10.0, 10.6], "optB88-vdW": [-0.02, 0.47, 10.1, 10.8, 11.3], "RPBE": [-0.04, 0.23, 12.6, 12.9, 13.1], "bonds_at_the_saddle": "C–H 1.55 Å", "log10_prefactor": 14.9}, {"step": "CH2C(C)O* → CH2CO* + C*", "rev-vdW-DF2": [-0.29, 0.55, 8.4, 9.3, 10.0], "r²SCAN+rVV10": [-0.39, 0.65, 7.3, 8.5, 9.3], "optB88-vdW": [-0.27, 0.54, 8.5, 9.4, 10.1], "RPBE": [-0.27, 0.39, 10.1, 10.8, 11.2], "bonds_at_the_saddle": "C–C 1.99 Å", "log10_prefactor": 14.2}, {"step": "Rh(C2H4)* → Rh* + C2H4*", "rev-vdW-DF2": [0.35, 0.52, 6.8, 7.7, 8.4], "r²SCAN+rVV10": [0.32, 0.46, 7.4, 8.2, 8.8], "optB88-vdW": [0.35, 0.52, 6.7, 7.7, 8.3], "RPBE": [0.61, 0.83, 3.4, 4.9, 6.0], "bonds_at_the_saddle": "Rh–C 2.78 Å", "log10_prefactor": 12.3}, {"step": "CH2CO* → CHCO* + H*", "rev-vdW-DF2": [-0.17, 0.5, 9.6, 10.3, 10.8], "r²SCAN+rVV10": [-0.14, 0.56, 8.9, 9.7, 10.3], "optB88-vdW": [-0.12, 0.55, 9.0, 9.8, 10.4], "RPBE": [-0.26, 0.4, 10.6, 11.2, 11.6], "bonds_at_the_saddle": "C–H 1.54 Å", "log10_prefactor": 14.7}, {"step": "CHCO* → CO* + CH*", "rev-vdW-DF2": [-1.19, 0.24, 11.0, 11.4, 11.7], "r²SCAN+rVV10": [-1.33, 0.2, 11.4, 11.8, 12.0], "optB88-vdW": [-1.13, 0.32, 10.1, 10.7, 11.0], "RPBE": [-1.11, 0.31, 10.2, 10.8, 11.1], "bonds_at_the_saddle": "C–C 1.59 Å", "log10_prefactor": 13.5}, {"step": "C2H4* → C2H4(g)", "times": "2", "rev-vdW-DF2": [1.26, 1.26, 3.3, 5.4, 6.9], "r²SCAN+rVV10": [1.49, 1.49, 0.7, 3.3, 5.1], "optB88-vdW": [1.23, 1.23, 3.6, 5.7, 7.2], "RPBE": [0.51, 0.51, 11.2, 12.0, 12.5], "log10_prefactor": 16.5}, {"step": "CO* → CO(g)", "times": "2", "rev-vdW-DF2": [2.1, 2.1, -5.7, -1.9, 0.7], "r²SCAN+rVV10": [2.3, 2.3, -7.8, -3.7, -0.8], "optB88-vdW": [2.0, 2.0, -4.6, -1.0, 1.5], "RPBE": [1.58, 1.58, -0.2, 2.7, 4.6], "log10_prefactor": 16.6}, {"step": "C* + H* → CH*", "rev-vdW-DF2": [-0.28, 0.74, 5.5, 6.9, 7.8], "r²SCAN+rVV10": [-0.17, 0.82, 4.7, 6.2, 7.3], "optB88-vdW": [-0.35, 0.74, 5.5, 6.9, 7.9], "RPBE": [-0.37, 0.73, 5.6, 7.0, 8.0], "bonds_at_the_saddle": "C–H 1.61 Å", "log10_prefactor": 13.4}, {"step": "2 H* → H2*, with no saddle by assumption", "times": "2", "note": "Many starts of H2* fell apart as they relaxed on the learned potential PET-MAD, so the simulation lets it split and rejoin with no saddle, beside any path that has one. DFT didn't test that.", "reaction_energy_eV": {"rev-vdW-DF2": 0.57, "r²SCAN+rVV10": 0.62, "optB88-vdW": 0.53, "RPBE": 0.53}}, {"step": "H2* → H2(g)", "times": "2", "rev-vdW-DF2": [0.47, 0.47, 9.4, 10.2, 10.7], "r²SCAN+rVV10": [0.65, 0.65, 7.4, 8.6, 9.3], "optB88-vdW": [0.39, 0.39, 10.3, 10.9, 11.3], "RPBE": [0.22, 0.22, 12.0, 12.3, 12.6], "log10_prefactor": 14.3}, {"step": "Rh* → Rh(s)", "reaction_energy_eV": {"rev-vdW-DF2": -1.55, "r²SCAN+rVV10": -1.62, "optB88-vdW": -1.47, "RPBE": -1.36}}]}, {"dose": "H2", "sum": "9/2 H2(g) + 3 CH* → 3 CH4(g)", "steps": [{"step": "H2(g) → H2*", "times": "9/2", "rev-vdW-DF2": [-0.47, 0.0, 5.8, 5.7, 5.7], "r²SCAN+rVV10": [-0.65, 0.0, 5.8, 5.7, 5.7], "optB88-vdW": [-0.39, 0.0, 5.8, 5.7, 5.7], "RPBE": [-0.22, 0.0, 5.8, 5.7, 5.7]}, {"step": "H2* → 2 H*", "times": "9/2", "rev-vdW-DF2": [-0.57, 0.02, 13.0, 13.1, 13.1], "r²SCAN+rVV10": [-0.62, 0.01, 13.0, 13.1, 13.1], "optB88-vdW": [-0.53, 0.04, 13.0, 13.1, 13.1], "RPBE": [-0.53, 0.03, 13.0, 13.1, 13.1], "bonds_at_the_saddle": "H–H 1.17 Å", "log10_prefactor": 13.3}, {"step": "CH* + H* → CH2*", "times": "3", "rev-vdW-DF2": [0.59, 0.64, 6.3, 7.5, 8.4], "r²SCAN+rVV10": [0.65, 0.69, 5.7, 7.1, 8.0], "optB88-vdW": [0.56, 0.64, 6.3, 7.6, 8.4], "RPBE": [0.55, 0.62, 6.6, 7.8, 8.6], "bonds_at_the_saddle": "C–H 1.44 Å", "log10_prefactor": 13.2}, {"step": "CH2* + H* → CH3*", "times": "3", "rev-vdW-DF2": [0.18, 0.59, 6.7, 7.9, 8.7], "r²SCAN+rVV10": [0.23, 0.64, 6.1, 7.4, 8.3], "optB88-vdW": [0.12, 0.58, 6.8, 7.9, 8.8], "RPBE": [0.14, 0.58, 6.8, 7.9, 8.8], "bonds_at_the_saddle": "C–H 1.58 Å", "log10_prefactor": 13.1}, {"step": "CH3* + H* → CH4*", "times": "3", "rev-vdW-DF2": [0.05, 0.67, 6.7, 8.0, 9.0], "r²SCAN+rVV10": [0.22, 0.79, 5.3, 6.9, 8.1], "optB88-vdW": [-0.15, 0.57, 7.7, 8.9, 9.8], "RPBE": [-0.47, 0.44, 9.0, 10.0, 10.7], "bonds_at_the_saddle": "C–H 1.55 Å", "log10_prefactor": 13.9}, {"step": "CH4* → CH4(g)", "times": "3", "rev-vdW-DF2": [0.14, 0.14, 11.2, 11.3, 11.3], "r²SCAN+rVV10": [0.21, 0.21, 10.6, 10.8, 10.9], "optB88-vdW": [0.19, 0.19, 10.8, 10.9, 11.0], "RPBE": [-0.11, 0.0, 13.0, 13.1, 13.1], "log10_prefactor": 12.6}]}]}, "competing_reactions": {"fastest_steps_of_each_reactant_and_ligand": {"Rh(C2H4)2(acac)*": [{"step": "Rh(C2H4)2(acac)* → Rh(CH3C(O)CHC(CH2)O)(C2H4)2* + H*", "values": "as above"}, {"step": "Rh(C2H4)2(acac)* → Rh(C2H4)(acac)* + C2H4*", "note": "Its top is the highest of several saddles.", "rev-vdW-DF2": [-0.13, 0.38, 9.3, 10.0, 10.4], "r²SCAN+rVV10": [-0.14, 0.44, 8.7, 9.4, 10.0], "optB88-vdW": [-0.09, 0.43, 8.8, 9.6, 10.1], "RPBE": [-0.2, 0.51, 8.0, 8.9, 9.5], "bonds_at_the_saddle": "Rh–C 2.12 Å", "log10_prefactor": 13.3}, {"step": "Rh(C2H4)2(acac)* → Rh(C2H4)2* + acac*", "rev-vdW-DF2": [0.0, 0.45, 9.1, 9.9, 10.5], "r²SCAN+rVV10": [0.02, 0.56, 7.9, 8.9, 9.7], "optB88-vdW": [0.07, 0.45, 9.0, 9.9, 10.5], "RPBE": [-0.17, 0.38, 9.8, 10.5, 11.0], "bonds_at_the_saddle": "Rh–O 2.90 Å", "log10_prefactor": 13.9}, {"step": "Rh(C2H4)2(acac)* → Rh(C2H4)2(acac)(g)", "rev-vdW-DF2": [2.46, 2.46, -6.2, -1.6, 1.6], "r²SCAN+rVV10": [3.12, 3.12, -13.2, -7.4, -3.3], "optB88-vdW": [2.48, 2.48, -6.4, -1.8, 1.4], "RPBE": [-0.47, 0.0, 13.0, 13.1, 13.1], "log10_prefactor": 20.0}], "H2*": [{"step": "H2* → 2 H*", "values": "as above"}, {"step": "H2* → H2(g)", "values": "as above"}], "C2H4*": [{"step": "C2H4* → CH2CH* + H*", "rev-vdW-DF2": [-0.07, 0.45, 9.0, 9.5, 9.9], "r²SCAN+rVV10": [-0.17, 0.44, 9.0, 9.6, 10.0], "optB88-vdW": [0.08, 0.56, 7.8, 8.6, 9.1], "RPBE": [0.13, 0.62, 7.2, 8.1, 8.7], "bonds_at_the_saddle": "C–H 1.61 Å", "log10_prefactor": 13.5}, {"step": "C2H4* → C2H4(g)", "values": "as above"}, {"step": "C2H4* → 2 CH2*", "rev-vdW-DF2": [0.23, 1.23, 0.4, 2.6, 4.1], "r²SCAN+rVV10": [0.11, 1.25, 0.2, 2.4, 3.9], "optB88-vdW": [0.42, 1.32, -0.6, 1.7, 3.4], "RPBE": [0.47, 1.39, -1.3, 1.1, 2.8], "bonds_at_the_saddle": "C–C 1.97 Å", "log10_prefactor": 13.4}], "acac*": [{"step": "acac* → CH3C(O)CHC(CH2)O* + H*", "rev-vdW-DF2": [-0.29, 0.39, 10.5, 11.1, 11.4], "r²SCAN+rVV10": [-0.41, 0.32, 11.2, 11.6, 11.9], "optB88-vdW": [-0.25, 0.46, 9.8, 10.4, 10.9], "RPBE": [-0.26, 0.43, 10.1, 10.7, 11.2], "bonds_at_the_saddle": "C–H 1.42 Å", "log10_prefactor": 14.5}]}, "the_precursor_alone": {"about": "One dose and purge of the precursor on the clean face at 400 °C, in rev-vdW-DF2's simulation.", "gases_given_off_less_taken_up_per_nm2": {"H2(g)": 11, "CO(g)": 4.7, "C2H4(g)": 3.1, "Rh(C2H4)2(acac)(g)": -2.4, "C2H2(g)": 0.052, "CH2CO(g)": 0.022}, "left_on_each_nm2": {"C2*": 4.1, "C*": 1.8, "CHC*": 0.056}, "one_of_its_routes": "Rh(C2H4)2(acac)(g) → Rh(s) + 2 C2H4(g) + 2 CO(g) + 7/2 H2(g) + 3/2 C2*", "steps": [{"step": "Rh(C2H4)2(acac)(g) → Rh(C2H4)2(acac)*", "values": "as above"}, {"step": "Rh(C2H4)2(acac)* → Rh(C2H4)2* + acac*", "values": "as above"}, {"step": "acac* → CH3C(O)CHC(CH2)O* + H*", "values": "as above"}, {"step": "CH3C(O)CHC(CH2)O* → CH2C(O)CHC(CH2)O* + H*", "values": "as above"}, {"step": "CH2C(O)CHC(CH2)O* → CH2C(O)CHC(CH)O* + H*", "values": "as above"}, {"step": "CH2C(O)CHC(CH)O* → CH2C(O)CHCO* + CH*", "values": "as above"}, {"step": "Rh(C2H4)2* → Rh(C2H4)* + C2H4*", "values": "as above"}, {"step": "CH2C(O)CHCO* → CH2C(CH)O* + CO*", "values": "as above"}, {"step": "CH2C(CH)O* → CH2C(C)O* + H*", "values": "as above"}, {"step": "CH2C(C)O* → CH2CO* + C*", "values": "as above"}, {"step": "Rh(C2H4)* → Rh* + C2H4*", "values": "as above"}, {"step": "CH2CO* → CHCO* + H*", "values": "as above"}, {"step": "CHCO* → CO* + CH*", "values": "as above"}, {"step": "C2H4* → C2H4(g)", "times": "2", "values": "as above"}, {"step": "CO* → CO(g)", "times": "2", "values": "as above"}, {"step": "CH* → C* + H*", "times": "1/2", "rev-vdW-DF2": [0.28, 1.03, 3.5, 5.2, 6.4], "r²SCAN+rVV10": [0.17, 0.98, 3.9, 5.6, 6.8], "optB88-vdW": [0.35, 1.09, 2.8, 4.6, 5.9], "RPBE": [0.37, 1.1, 2.7, 4.5, 5.9], "bonds_at_the_saddle": "C–H 1.61 Å", "log10_prefactor": 14.2}, {"step": "CH* + C* → CHC*", "times": "3/2", "rev-vdW-DF2": [0.45, 1.33, -1.1, 1.3, 3.1], "r²SCAN+rVV10": [0.57, 1.42, -2.1, 0.5, 2.4], "optB88-vdW": [0.45, 1.31, -1.0, 1.5, 3.2], "RPBE": [0.42, 1.3, -0.8, 1.6, 3.3], "bonds_at_the_saddle": "C–C 2.29 Å", "log10_prefactor": 13.0}, {"step": "CHC* → C2* + H*", "times": "3/2", "rev-vdW-DF2": [0.56, 1.32, 0.6, 2.9, 4.5], "r²SCAN+rVV10": [0.49, 1.31, 0.7, 2.9, 4.5], "optB88-vdW": [0.6, 1.36, 0.2, 2.6, 4.2], "RPBE": [0.59, 1.35, 0.3, 2.6, 4.2], "bonds_at_the_saddle": "C–H 1.63 Å", "log10_prefactor": 14.5}, {"step": "2 H* → H2*, with no saddle by assumption", "times": "7/2", "values": "as above"}, {"step": "H2* → H2(g)", "times": "7/2", "values": "as above"}, {"step": "Rh* → Rh(s)", "values": "as above"}]}, "by_thermodynamics": {"about": "Each reactant's most favourable overall reaction by itself or with the film, whatever its rate, among the calculated solids and this network's gases, by rev-vdW-DF2's free energy at 300 °C.", "Rh(C2H4)2(acac)": {"reaction": "Rh(C2H4)2(acac)(g) → Rh(s) + 17/4 C(s) + CO2(g) + 15/4 CH4(g)", "electronic energy, and free energy at 200, 300 and 400 °C with each gas at 1 bar, in eV": {"rev-vdW-DF2": [-3.92, -6.36, -6.82, -7.26], "r²SCAN+rVV10": [-3.89, -6.33, -6.79, -7.23], "optB88-vdW": [-3.87, -6.32, -6.78, -7.22], "RPBE": [-3.81, -6.25, -6.71, -7.15]}, "agreement": "The functionals agree on the sign at 300 °C, where they differ by up to 0.11 eV, or 2% of its mean size."}, "H2": "none"}, "decomposition_in_the_gas": {"method": "Single points in Gaussian bases in our DFT code, on PBE0-D3(BJ) structures, for the single steps that a search with the learned potential OrbMol-v2 found likeliest. Saddles have transition-state theory's rates, and bonds that break without one a ceiling, from rejoining at every collision. The rates are for 10 Pa of the vapour in 100 Pa of N2, and are forward ones alone, so less is lost where the products rejoin. Surfaces, chains and routes of several steps aren't counted, and can be far faster. Against 5 measured rates of silanes' and aluminium alkyls' eliminations at high pressure, the rates were off by a mean factor of 18.1 in ωB97M-V, 19.8 in PBE0-D3(BJ) and 86.0 in r²SCAN-D4. As free-energy barriers, in ωB97M-V, 8 differences between them of over 0.2 eV (0.68 on average) were 29% off, and 100% had the right sign. So ωB97M-V missed our pass mark (tenfold, with differences under 50% off and 85% right in sign). No transition metal's rate was checked, nor the slowing at low pressure. These rates aren't in the simulation.", "Rh(C2H4)2(acac)": {"fastest_at_400_°C": "Rh(C2H4)2(acac) → Rh(C2H4)(acac) + C2H4", "log10 of a ceiling on the calculated channels' forward rate per second at 200, 300 and 400 °C": {"ωB97M-V": [1.4, 4.4, 6.1], "PBE0-D3(BJ)": [0.0, 3.3, 5.5], "r²SCAN-D4": [-1.6, 2.0, 4.5], "ωB97M(2)": [-1.4, 2.2, 4.6], "CCSD(T)": [-1.0, 2.5, 4.9]}}, "H2": {"fastest_at_400_°C": "H2 → 2 H", "log10 of a ceiling on the calculated channels' forward rate per second at 200, 300 and 400 °C": {"ωB97M-V": [-39.8, -31.6, -25.8], "PBE0-D3(BJ)": [-38.0, -30.1, -24.5], "r²SCAN-D4": [-39.4, -31.3, -25.6], "ωB97M(2)": [-39.8, -31.6, -25.8], "CCSD(T)": [-40.2, -31.9, -26.1]}}}}, "simulated_growth": {"about": "Simulated every 25 °C. Growth is the metal's atoms a nm² in the last cycle, and counts from 0.15. It's unlimited, as in chemical vapour deposition, if it's over 30 or if a dose of the precursor by itself still deposits over a quarter as much after 200 to 1,900 s of it, on the shared steps, which lack any traps or routes that this cycle's add. That deposit may then still be changing, by tenfold or more. What one reactant deposits otherwise is named at about that share, and etching is a net loss of the metal. Such rates assume an endless supply of gas. Self-limited growth needn't be saturated, since the cycle may clear the residues that stop a reactant by itself. A window is where growth is self-limited, the metal's share of the deposit is within 9 at.% of the film's, the precursor doesn't go on depositing with its residues, and no foreign solid is named. One is named only if it's favoured at the end of every dose (in unlimited growth, of the precursor's), among the elements and the incomplete set of compounds, nearly all binary, that were calculated. The face also has to hold over one atom a nm² of each of its foreign elements, even if only in whole ligands, so a solid may be favoured within a window too. Of several, the one that gains most for each of its atoms is named, though another may be more stable. All four functionals put every checked deposition from a halide, a carbonyl or RuO4 too far uphill, by about half of its enthalpy's mean size, so a lack of growth, or etching, may be false even where they agree.", "doubt": "The precursor's carbon has no sink in the model's main runs, so any that stays shuts the face, and limits the growth by assumption. A lack of deposition by the precursor alone, or a window's upper end, is therefore no sign that it's stable. In the other limit, if its carbon can also become graphite with no barrier, which may be too easy, the precursor alone first goes on depositing at 150 °C in rev-vdW-DF2. Only bare C atoms and chains become graphite, so any other fragments can jam the face, and delay that by over 100 K.", "rev-vdW-DF2": {"outcomes": {"50 to 75 °C": "no growth of Rh, with solid C favoured", "100 to 125 °C": "no growth of Rh", "150 to 175 °C": "self-limited growth, with solid C favoured", "200 to 650 °C": "self-limited growth"}, "°C": [100, 150, 200, 250, 300, 350, 400], "Rh in a cycle": [0.023, 0.54, 1.4, 1.5, 2.0, 2.3, 2.4], "Rh from the precursor alone, with no sink for its carbon": [0, 0, 0, 0, 0, 0, 0], "Rh from the precursor alone, if its residues can form solids, and its carbon graphite, with no barrier": [0.028, 0.38, 3.2, 44, 410, 2700, 13000], "still_changing_in_the_last_cycle": "50 and 100 °C", "earlier_cycles_that_did_grow_where_the_last_doesn't,_if_ten_or_more": {"125 °C": 19}, "C left in broken ligands by its first dose": [14, 13, 10, 9.7, 10, 10, 10], "at_125_°C_where_the_cycles_give_no_growth": {"left_on_each_nm2": {"CO*": 10}, "most_limiting_step": "CO* → CO(g), in the dose and purge of H2. Its barrier on the bare face is 2.10 eV. Made ten times faster both ways, it raises the growth a few cycles later from 0.14 to 0.48, the most of 18 tried that pile up no residue. Over the last 20 of 200 more cycles the mean growth is 0.48 with that haste, and 0.14 without."}}, "r²SCAN+rVV10": {"outcomes": {"50 to 75 °C": "no growth of Rh, with solid C favoured", "100 to 150 °C": "no growth of Rh", "175 to 650 °C": "self-limited growth"}, "°C": [100, 150, 200, 250, 300, 350, 400], "Rh in a cycle": [0.007, 0.074, 1.6, 2.1, 2.0, 2.4, 2.7], "Rh from the precursor alone, with no sink for its carbon": [0, 0, 0, 0, 0, 0.0064, 0.0066], "Rh from the precursor alone, if its residues can form solids, and its carbon graphite, with no barrier": [0.016, 0.027, 1.5, 25, 250, 1800, 8900], "still_changing_in_the_last_cycle": "125 °C", "earlier_cycles_that_did_grow_where_the_last_doesn't,_if_ten_or_more": {"150 °C": 20}, "C left in broken ligands by its first dose": [16, 15, 12, 12, 11, 11, 12], "at_150_°C_where_the_cycles_give_no_growth": {"left_on_each_nm2": {"CO*": 11, "H*": 1.2, "CH*": 0.13}, "most_limiting_step": "CO* → CO(g), in the dose and purge of Rh(C2H4)2(acac). Its barrier on the bare face is 2.30 eV. Made ten times faster both ways, it raises the growth a few cycles later from 0.074 to 0.24, the most of 20 tried that pile up no residue. Over the last 20 of 200 more cycles the mean growth is 0.25 with that haste, and 0.074 without."}}, "optB88-vdW": {"outcomes": {"50 to 100 °C": "no growth of Rh, with solid C favoured", "125 to 150 °C": "self-limited growth, with solid C favoured", "175 to 650 °C": "self-limited growth"}, "°C": [100, 150, 200, 250, 300, 350, 400], "Rh in a cycle": [0.053, 0.93, 2.4, 2.1, 2.2, 2.7, 3.0], "Rh from the precursor alone, with no sink for its carbon": [0, 0, 0, 0.0062, 0.011, 0.013, 0.017], "Rh from the precursor alone, if its residues can form solids, and its carbon graphite, with no barrier": [0.0087, 0.78, 13, 170, 1400, 8500, 39000], "C left in broken ligands by its first dose": [15, 13, 12, 11, 11, 11, 11], "at_100_°C_where_the_cycles_give_no_growth": {"left_on_each_nm2": {"CO*": 9.7, "CH3C*": 1.1, "CH*": 0.056}, "most_limiting_step": "CO* → CO(g), in the dose and purge of H2. Its barrier on the bare face is 2.00 eV. Made ten times faster both ways, it raises the growth a few cycles later from 0.052 to 0.21, the most of 2 tried that pile up no residue. Over the last 20 of 200 more cycles the mean growth is 0.2 with that haste, and 0.049 without."}}, "RPBE": {"outcomes": {"50 to 650 °C": "no growth of Rh"}, "°C": [100, 150, 200, 250, 300, 350, 400], "Rh in a cycle": [0, 0, 0, 0, 0, 0, 0], "Rh from the precursor alone, with no sink for its carbon": [0, 0, 0, 0, 0, 0, 0], "Rh from the precursor alone, if its residues can form solids, and its carbon graphite, with no barrier": [0, 0, 0, 0, 0, 0, 0], "C left in broken ligands by its first dose": [0, 0, 0, 0, 0, 0, 0], "at_400_°C_where_the_cycles_give_no_growth": {"left_on_each_nm2": {}, "most_limiting_step": "Rh(C2H4)2(acac)* → Rh(C2H4)2* + acac*, in the dose and purge of Rh(C2H4)2(acac). Its barrier on the bare face is 0.38 eV. Made ten times faster both ways, it raises the growth a few cycles later from 4.2e-08 to 3.6e-07, the most of 21 tried that pile up no residue. Over the last 20 of 200 more cycles the mean growth is 3.6e-07 with that haste, and 4.2e-08 without."}}, "rev-vdW-DF2, if every adsorbate crowds every other": {"50 to 100 °C": "no growth of Rh, with solid C favoured", "125 to 175 °C": "self-limited growth, with solid C favoured", "200 to 650 °C": "self-limited growth"}}, "one_simulated_cycle": {"about": "Cycle 3 of rev-vdW-DF2's simulation at 300 °C, on each nm². Only the largest amounts are given.", "doses": [{"dose": "Rh(C2H4)2(acac)", "gases_given_off_less_taken_up": {"H2(g)": 9.5, "CO(g)": 3.9, "Rh(C2H4)2(acac)(g)": -2.0, "C2H4(g)": 1.8, "C2H2(g)": 0.011, "CH2CO(g)": 0.0061}, "left_after_its_purge": {"C2*": 2.1, "CHC*": 1.7, "CH*": 1.5, "C*": 1.1}}, {"dose": "H2", "gases_given_off_less_taken_up": {"H2(g)": -18, "CH4(g)": 9.2, "C2H4(g)": 0.43}, "left_after_its_purge": {}}]}, "simulated_window_up_to_400_°C": {"rev-vdW-DF2": "200 to 400 °C", "r²SCAN+rVV10": "175 to 400 °C", "optB88-vdW": "175 to 400 °C", "RPBE": "none", "agreement": "The functionals disagree on whether there is one.", "rev-vdW-DF2, if every adsorbate crowds every other": "200 to 400 °C", "what the precursor's own deposition leaves of each window if its carbon can also become graphite with no barrier": {"rev-vdW-DF2": "none", "r²SCAN+rVV10": "none", "optB88-vdW": "none"}, "caveat": "Within rev-vdW-DF2's window, a long dose of the precursor by itself favours solid C. It might go on decomposing on that solid, which the model can't show, so a real window may end far lower.", "solids_within_a_cycle": "At 300 °C rev-vdW-DF2 favours solid C after Rh(C2H4)2(acac), by 1.05 eV an atom. The model keeps such atoms on top, for another dose to remove, so a real film may be less pure, or that solid.", "self-limited growth, without the window's other conditions": {"rev-vdW-DF2": "150 to 400 °C", "r²SCAN+rVV10": "175 to 400 °C", "optB88-vdW": "125 to 400 °C", "RPBE": "none"}}}